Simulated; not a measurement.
{"material": "amorphous SiO₂/largely crystalline HfO₂ with an oxide layer of 75% Sn and 25% Ga", "family": "dipole layers between amorphous silica and largely crystalline hafnia", "design": {"dopant": "Sn", "codopant": "Ga", "share": 25}, "added_cations_1e14_per_cm2": {"Ga": 1.81, "Sn": 5.44}, "method": "Learned potentials made this structure. NEP89 quenched the two films, and PET-MAD relaxed them, and then, with every mass set to 25 u, melted the middle of the stack at 5000 K, held it at 3200 K for 4.5 ps, cooled it to 1400 K in 9 ps and then to 100 K, and relaxed it. r²SCAN at 500 eV (PAW, Γ point, dipole correction) then relaxed it for up to 12 steps, towards 0.12 eV/Å. Atoms tagged 0 stayed where the potentials put them, and those tagged 2 moved as one body. The undoped stacks' and crystalline oxides' values were calculated beforehand in the DFT code, with the same PAW files. A threshold shift is the vacuum step of a blank, which is the same stack with a layer of HfO₂, less this stack's.", "check_against_measurements": "This method missed its check: for six elements, differences between mean shifts were 0.32 V off, where 0.25 was allowed and predicting no change gives 0.44. That supports a large change's direction, and not its size. The other quantities are unchecked. No measured shift was compared for Ga. No measured shift was compared for Sn.", "limits": "There is no silicon channel, gate metal or fixed charge, and the layer was put at the interface by hand. The potentials have no explicit long-range electrostatics. PET-MAD's energies favour large dipoles more than r²SCAN's do, so it probably exaggerates differences between layers. The slab's free faces can set its gap. The melt's height is fixed by an assumed volume for each oxide, which the added thickness mostly repeats.", "note": "This is one small glass. Its step scatters from glass to glass by 0.6 to 1.2 V, depending on the layer, so only the mean of many is a prediction. A state's shares are as the DFT code divides it among the atoms, and another division would give other shares.", "zero_of_the_shifts": "The blank only adds HfO₂ to HfO₂, which should shift nothing, yet its vacuum step lies 0.26 ± 0.05 V from that of the stack with no layer, for an unknown cause. So the zero of these shifts is unsure by about that much, and those from the blank were mostly more negative than the measured ones.", "threshold_shift_of_all_cells_V": {"mean": 0.114, "standard_error": 0.069, "cells": 120, "mean_from_the_stack_with_no_layer": 0.375}, "r2SCAN": {"vacuum_step_hafnia_less_silica_eV": -2.5, "slab_gap_eV": 3.067, "highest_filled_state_shares": {"O": 0.95, "Si": 0.03, "Hf": 0.0, "Ga": 0.01, "Sn": 0.0}, "lowest_empty_state_shares": {"O": 0.6, "Si": 0.02, "Hf": 0.05, "Ga": 0.03, "Sn": 0.28}, "threshold_shift_V": 1.13, "largest_force_left_eV_per_angstrom": 0.113, "dopants": {"Ga": {"effective_coordination_number": 3.47, "oxygen_bond_angstrom": 1.828, "share_of_its_oxygens_on_Si": 0.43, "share_of_its_oxygens_on_Hf": 0.43}, "Sn": {"effective_coordination_number": 4.43, "oxygen_bond_angstrom": 1.983, "share_of_its_oxygens_on_Si": 0.33, "share_of_its_oxygens_on_Hf": 0.54}}, "Si_O_Si_bridges": 40, "oxygens_on_one_Si": 16, "O_O_bonds": 0}, "structure_from_the_learned_potentials": {"cell_angstrom": [10.5, 10.5, 29.0], "elements": "O O Si O O O O Si Si O O Si O O O Si O O Si Si Si O O Si O O O Si O O Si Si O O O O O Si Si O O O Si Si O O Si O O Si O O O O O O O O O Si O Si Si O O O O Si Si O O Si Hf O O O Hf Hf O O O Hf O Hf O Hf Hf O O Hf Hf O O O O Hf O O O O Hf Hf O Hf Hf O O O O O O O O O Hf Hf Hf Hf O O O O O Hf O O Hf O O O O Hf O O O Hf Hf O O O Hf O O O O O Ga O O O Sn O Sn Sn O O Sn O O O O Sn O O O Sn Ga", "tags": "10001011101011000110110111110011001110110101000100010101111001010000100011221212111121222222212221121212211211221112122212211111111212221122122111111111111111111111111", "positions_angstrom": [[2.86, 3.287, 11.627], [0.514, 7.755, 7.945], [7.578, 5.099, 5.983], [5.448, 2.96, 7.337], [0.165, 2.767, 11.844], [6.96, 9.418, 5.766], [9.512, 8.071, 11.822], [9.466, 3.565, 12.562], [2.754, 0.494, 9.508], [1.35, 4.02, 5.399], [4.497, 8.779, 12.485], [0.034, 3.964, 6.383], [1.692, 1.394, 10.37], [5.923, 9.514, 10.262], [3.249, 5.728, 5.629], [6.077, 6.374, 8.237], [7.47, 6.648, 5.409], [9.786, 6.183, 9.565], [1.678, 2.209, 11.811], [3.808, 7.034, 6.393], [6.511, 2.489, 11.871], [8.042, 2.978, 12.043], [5.039, 7.69, 5.564], [2.764, 1.587, 14.766], [1.617, 7.523, 11.299], [9.686, 3.606, 14.184], [6.15, 1.738, 10.458], [4.115, 4.16, 11.153], [6.71, 7.757, 7.67], [0.316, 5.029, 7.575], [6.7, 0.353, 9.775], [4.519, 9.077, 10.917], [4.504, 6.445, 7.767], [2.979, 3.756, 7.47], [0.347, 0.134, 17.839], [3.533, 10.337, 10.742], [0.436, 5.322, 16.394], [4.164, 3.02, 8.294], [0.541, 8.676, 11.696], [2.902, 0.253, 18.291], [4.05, 3.232, 5.146], [2.026, 6.042, 9.259], [5.555, 2.891, 5.731], [9.462, 0.138, 16.85], [9.461, 0.794, 8.577], [3.743, 1.508, 8.703], [9.966, 0.881, 7.048], [8.132, 0.253, 10.564], [0.534, 10.145, 6.735], [2.902, 4.169, 5.879], [2.411, 9.718, 8.474], [6.673, 6.432, 9.761], [6.595, 4.036, 5.219], [6.199, 1.519, 13.136], [0.008, 2.388, 6.771], [0.215, 9.771, 10.524], [3.969, 2.703, 14.809], [3.627, 5.685, 11.371], [3.914, 7.842, 10.048], [0.559, 6.25, 8.586], [9.084, 4.483, 5.817], [9.345, 10.124, 9.705], [1.488, 8.949, 7.389], [4.454, 3.937, 9.584], [8.576, 0.774, 6.237], [6.12, 1.372, 5.556], [6.996, 5.216, 7.518], [7.029, 0.372, 6.492], [2.8, 6.758, 10.491], [2.605, 8.134, 6.503], [6.599, 0.377, 8.116], [6.583, 7.89, 6.046], [1.75, 1.962, 18.167], [2.84, 8.875, 20.043], [6.45, 5.471, 23.846], [1.531, 0.223, 22.04], [4.229, 3.776, 19.686], [2.642, 8.97, 22.322], [7.909, 7.36, 18.325], [9.308, 3.721, 21.841], [5.833, 0.15, 18.509], [9.452, 3.68, 16.125], [5.392, 8.871, 20.29], [9.522, 3.602, 19.677], [4.008, 1.973, 23.81], [1.714, 9.057, 18.283], [0.056, 0.22, 23.427], [4.061, 0.224, 21.846], [9.257, 1.973, 23.801], [2.645, 1.973, 22.33], [7.892, 5.47, 22.318], [9.255, 5.476, 23.797], [6.452, 8.966, 23.846], [5.378, 2.036, 19.947], [1.199, 1.971, 23.854], [5.307, 0.217, 23.431], [4.059, 3.72, 21.846], [5.691, 3.705, 18.159], [6.475, 1.478, 16.499], [6.778, 3.718, 22.039], [4.165, 7.208, 19.759], [5.306, 7.218, 23.424], [1.892, 1.852, 16.124], [5.306, 3.719, 23.432], [7.894, 1.97, 22.323], [0.145, 5.416, 19.693], [8.162, 5.39, 20.045], [1.529, 3.721, 22.04], [0.264, 7.366, 18.005], [2.959, 6.663, 18.048], [9.306, 7.22, 21.835], [6.778, 0.219, 22.036], [2.953, 5.454, 20.247], [2.811, 3.747, 18.178], [6.766, 1.974, 18.394], [0.054, 3.721, 23.429], [1.426, 5.28, 18.147], [2.642, 5.472, 22.324], [1.198, 5.473, 23.848], [9.31, 0.224, 21.839], [10.364, 7.147, 14.359], [4.056, 7.218, 21.84], [6.451, 1.967, 23.85], [4.28, 0.26, 19.794], [8.177, 1.958, 20.11], [0.258, 1.883, 19.807], [9.634, 0.21, 19.804], [5.488, 5.703, 19.589], [2.912, 2.036, 20.125], [5.688, 6.034, 16.509], [5.054, 8.121, 17.964], [0.053, 7.22, 23.421], [8.201, 9.026, 20.236], [1.525, 7.221, 22.029], [4.008, 8.969, 23.796], [7.892, 8.97, 22.316], [6.929, 5.352, 18.208], [2.367, 8.618, 16.486], [6.776, 7.22, 22.029], [1.2, 8.968, 23.846], [9.482, 7.234, 19.722], [9.258, 8.971, 23.791], [4.007, 5.473, 23.801], [0.231, 3.438, 17.914], [8.363, 0.116, 18.131], [3.483, 0.112, 14.773], [6.847, 5.621, 15.143], [0.176, 8.973, 19.866], [7.149, 3.82, 15.159], [1.245, 9.334, 13.004], [9.879, 7.178, 16.212], [9.523, 5.097, 12.048], [3.032, 8.983, 13.794], [5.874, 2.306, 14.89], [9.371, 9.201, 16.138], [9.38, 1.599, 16.196], [6.752, 8.952, 18.793], [1.955, 1.629, 13.323], [8.405, 5.711, 16.356], [8.22, 3.641, 18.02], [7.216, 6.678, 13.76], [9.024, 6.649, 13.053], [5.477, 3.774, 11.963], [3.752, 7.289, 14.539], [8.729, 8.826, 8.998], [4.022, 7.357, 16.448], [8.328, 7.199, 9.566]]}, "structure_after_r2SCAN": {"cell_angstrom": [10.5, 10.5, 29.0], "elements": "O O Si O O O O Si Si O O Si O O O Si O O Si Si Si O O Si O O O Si O O Si Si O O O O O Si Si O O O Si Si O O Si O O Si O O O O O O O O O Si O Si Si O O O O Si Si O O Si Hf O O O Hf Hf O O O Hf O Hf O Hf Hf O O Hf Hf O O O O Hf O O O O Hf Hf O Hf Hf O O O O O O O O O Hf Hf Hf Hf O O O O O Hf O O Hf O O O O Hf O O O Hf Hf O O O Hf O O O O O Ga O O O Sn O Sn Sn O O Sn O O O O Sn O O O Sn Ga", "tags": "10001011101011000110110111110011001110110101000100010101111001010000100011221212111121222222212221121212211211221112122212211111111212221122122111111111111111111111111", "positions_angstrom": [[2.572, 3.218, 11.562], [0.514, 7.755, 7.945], [7.578, 5.099, 5.983], [5.448, 2.96, 7.337], [-0.124, 2.602, 11.672], [6.96, 9.418, 5.766], [9.196, 7.824, 11.663], [9.12, 3.287, 12.413], [2.724, 0.498, 9.466], [1.35, 4.02, 5.399], [4.3, 8.768, 12.517], [0.034, 3.964, 6.383], [1.536, 1.32, 10.219], [5.798, 9.439, 10.254], [3.249, 5.728, 5.629], [6.077, 6.374, 8.237], [7.47, 6.648, 5.409], [9.8, 6.192, 9.576], [1.409, 2.096, 11.663], [3.808, 7.034, 6.393], [6.157, 2.267, 11.837], [7.705, 2.63, 12.024], [5.039, 7.69, 5.564], [2.229, 1.289, 14.653], [1.457, 7.444, 11.342], [9.296, 3.258, 14.031], [5.905, 1.623, 10.374], [3.881, 4.067, 11.166], [6.71, 7.757, 7.67], [0.316, 5.029, 7.575], [6.574, 0.277, 9.745], [4.387, 9.066, 10.94], [4.504, 6.445, 7.767], [2.979, 3.756, 7.47], [-0.414, -0.406, 17.614], [3.441, 10.358, 10.753], [-0.157, 4.75, 16.207], [4.164, 3.02, 8.294], [0.238, 8.488, 11.687], [2.134, -0.353, 18.052], [4.05, 3.232, 5.146], [2.003, 6.004, 9.272], [5.555, 2.891, 5.731], [8.726, -0.426, 16.587], [9.461, 0.794, 8.577], [3.743, 1.508, 8.703], [9.966, 0.881, 7.048], [8.006, 0.208, 10.52], [0.534, 10.145, 6.735], [2.902, 4.169, 5.879], [2.411, 9.718, 8.474], [6.669, 6.437, 9.767], [6.595, 4.036, 5.219], [5.713, 1.197, 12.976], [0.008, 2.388, 6.771], [0.018, 9.68, 10.606], [3.402, 2.437, 14.801], [3.459, 5.603, 11.45], [3.771, 7.806, 10.127], [0.559, 6.25, 8.586], [9.084, 4.483, 5.817], [9.242, 10.111, 9.666], [1.488, 8.949, 7.389], [4.359, 3.913, 9.627], [8.576, 0.774, 6.237], [6.12, 1.372, 5.556], [6.996, 5.216, 7.518], [7.029, 0.372, 6.492], [2.684, 6.701, 10.55], [2.605, 8.134, 6.503], [6.599, 0.377, 8.116], [6.583, 7.89, 6.046], [0.977, 1.362, 17.968], [2.011, 8.209, 19.776], [5.602, 4.84, 23.605], [0.683, -0.408, 21.799], [3.466, 3.164, 19.459], [1.794, 8.339, 22.081], [7.094, 6.734, 18.154], [8.46, 3.091, 21.6], [5.052, -0.459, 18.256], [8.794, 3.143, 15.899], [4.577, 8.259, 20.06], [8.722, 3.012, 19.457], [3.16, 1.342, 23.569], [0.898, 8.502, 18.064], [-0.792, -0.411, 23.186], [3.213, -0.407, 21.605], [8.409, 1.342, 23.56], [1.797, 1.342, 22.09], [7.044, 4.84, 22.077], [8.407, 4.845, 23.556], [5.604, 8.335, 23.605], [4.569, 1.413, 19.708], [0.351, 1.34, 23.613], [4.459, -0.414, 23.19], [3.211, 3.089, 21.606], [4.918, 3.09, 17.93], [5.815, 0.923, 16.262], [5.93, 3.088, 21.798], [3.381, 6.577, 19.511], [4.457, 6.587, 23.183], [1.214, 1.415, 15.918], [4.458, 3.088, 23.191], [7.046, 1.339, 22.083], [-0.678, 4.814, 19.502], [7.337, 4.752, 19.83], [0.68, 3.09, 21.8], [-0.434, 6.744, 17.856], [2.349, 5.86, 17.747], [8.458, 6.589, 21.594], [5.93, -0.412, 21.796], [2.101, 4.848, 19.992], [2.066, 3.098, 17.996], [6.002, 1.364, 18.17], [-0.795, 3.09, 23.188], [0.713, 4.654, 18.013], [1.794, 4.842, 22.083], [0.35, 4.842, 23.607], [8.462, -0.406, 21.598], [9.948, 6.669, 14.154], [3.208, 6.587, 21.599], [5.603, 1.336, 23.609], [3.491, -0.355, 19.558], [7.356, 1.333, 19.878], [-0.559, 1.285, 19.609], [8.811, -0.376, 19.569], [4.689, 5.051, 19.391], [2.097, 1.386, 19.907], [5.044, 5.45, 16.224], [4.286, 7.484, 17.743], [-0.795, 6.589, 23.18], [7.368, 8.442, 19.998], [0.677, 6.59, 21.788], [3.16, 8.338, 23.556], [7.044, 8.339, 22.075], [6.151, 4.735, 17.989], [1.596, 7.907, 16.335], [5.928, 6.589, 21.788], [0.352, 8.337, 23.605], [8.692, 6.624, 19.496], [8.409, 8.34, 23.551], [3.159, 4.842, 23.561], [-0.516, 2.866, 17.732], [7.605, -0.463, 17.852], [3.022, -0.152, 14.73], [6.351, 5.184, 14.934], [-0.66, 8.394, 19.639], [6.639, 3.35, 14.982], [0.799, 9.059, 13.1], [9.372, 6.599, 15.975], [9.059, 4.805, 11.864], [2.682, 8.761, 13.645], [5.272, 1.895, 14.729], [8.731, 8.596, 15.938], [8.678, 1.035, 15.925], [5.949, 8.337, 18.557], [1.615, 1.385, 13.126], [7.837, 5.212, 16.18], [7.453, 3.055, 17.799], [6.806, 6.334, 13.644], [8.567, 6.371, 12.836], [5.176, 3.582, 12.042], [3.334, 7.028, 14.312], [8.689, 8.818, 8.915], [3.297, 6.708, 16.203], [8.335, 7.215, 9.601]]}, "run_times": ["melt and quench of 2 cells with the learned potential PET-MAD, 64 runs (167 atoms): 2,105 to 6,058 s each on 4 vCPUs (AMD EPYC, Intel Xeon).", "r²SCAN relaxation, 128 runs (167 atoms): 113 to 1,350 s each on 16 vCPUs (AMD EPYC, Intel Xeon).", "HSE06 single point, 4 runs (167 atoms): 551 to 1,048 s each on 16 vCPUs (Intel Xeon)."]}